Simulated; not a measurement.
{"formula": "Ba4TiIrO8", "space_group": "Cmmm", "property": "orbital make-up of the electronic states", "method": {"name": "r²SCAN, with Löwdin's projections of the states", "program": "our DFT code", "known_error": "In our tests on 61 crystals, our DFT code and VASP agreed within 0.05 eV on a centre and 1 point on a share nine times in ten, but another choice of orbitals often changes a share by 10 to 60% of itself, and typically moves a centre by 0.1 eV, or by 0.3 for an early metal's d and 0.7 for a metal's p."}, "notes": ["Our DFT code projects the states on free atoms' orbitals, made orthogonal by Löwdin's method, and our own script averages over energy, so counts and shares are approximate.", "A shell's centre is the mean energy of the middle 80% of its filled states, over all its element's atoms, and its marks are the means around their 10% and 90% points. Its count includes its share of the bonds, so a formally empty shell has one too.", "What a shell has below the lowest energy that is counted, as in the 2s bands of N, O and F, is left out, so its count can be short.", "Energies are from the valence-band top, and states are counted down to −12 eV, or −17 for Ba 5p. A shell may have gaps between its marks, so its centre is a mean and needn't be a level. Weight in a distant band can pull a mark far out, and the centre too.", "The shares of the highest filled and the lowest empty state are means over any states that are degenerate with them. Those within 0.3 eV can differ, since a flatter band nearby can outweigh that state.", "The rest of the states lies in shells that aren't named, such as most elements' outer s, or in no orbital, as between the atoms. Most metals' empty p shells aren't projected on, so their neighbours' counts and shares take in part of that weight.", "The empty d shell of Ba is projected on for the shares, and not for the counts.", "The d shell of Ba is wide enough to take in part of the neighbours' states, so its weight in the filled states can be too high.", "These states are calculated without spin–orbit coupling, which would split Ba 5p and Ir 5d.", "The remaining notes are on the crystal's structure and ground state.", "The magnetic orders were compared without spin–orbit coupling, which is strong on Ir, and can change which is lowest.", "r²SCAN can choose the wrong magnetic order, or give one to a crystal that really has none."], "caution": "The crystal's structure or ground state is in some doubt; see the notes after the results.", "values": {"filled_shells": {"Ba 5p": {"electrons_per_atom": 5.9, "centre_eV": -11.98, "lower_mark_eV": -12.4, "upper_mark_eV": -10.7}, "Ti 3d": {"electrons_per_atom": 2.0, "centre_eV": -4.07, "lower_mark_eV": -6.2, "upper_mark_eV": -2.2}, "Ir 5d": {"electrons_per_atom": 6.7, "centre_eV": -3.59, "lower_mark_eV": -6.3, "upper_mark_eV": -0.2}, "O 2p": {"electrons_per_atom": 5.1, "centre_eV": -3.25, "lower_mark_eV": -5.7, "upper_mark_eV": -1.6}}, "shares_within_0.3_eV_of_the_valence_band_top_percent": {"Ir 5d": 51, "O 2p": 41, "Ba 5d": 4, "Ti 3d": 1, "the rest": 2}, "shares_within_0.3_eV_of_the_conduction_band_bottom_percent": {"Ir 5d": 55, "O 2p": 35, "Ba 5d": 5, "Ti 3d": 2, "the rest": 2}, "shares_of_the_highest_filled_state_percent": {"Ir 5d": 53, "O 2p": 44, "Ba 5d": 2, "the rest": 1}, "shares_of_the_lowest_empty_state_percent": {"Ir 5d": 52, "O 2p": 37, "Ba 5d": 6, "Ti 3d": 5, "the rest": 2}}, "structure": {"cell": {"a": 5.714, "b": 13.293, "c": 5.664}, "sites": [["Ba", "4i", 0, 0.3566, 0], ["Ba", "4j", 0, 0.1442, 0.5], ["Ti", "2a", 0, 0, 0], ["Ir", "2c", 0.5, 0, 0.5], ["O", "4i", 0, 0.1489, 0], ["O", "4j", 0, 0.3478, 0.5], ["O", "8o", 0.2451, 0, 0.2493]], "relaxed_in": "r²SCAN", "starting_structure": "a calculated one, made by putting other elements into a structure from the Materials Project or the Crystallography Open Database and relaxing it with the learned potential PET-OMat"}, "ground_state": {"method": "r²SCAN", "program": "our DFT code", "energy_above_hull_meV_per_atom": 0, "magnetic_order": "antiferromagnetic"}, "notes_on_the_results": {"notes": ["The highest energy at which Ba 5p holds most of the states is −11.58 eV, and the next band begins 4.40 eV above that.", "The remaining notes are on the crystal's structure and ground state.", "Without a U, the gap in r²SCAN of a compound with moments on an open d shell can be several times too narrow.", "Spin–orbit coupling takes the ground state's largest spin moment from 0.45 to 0.28 μB."]}, "run_times": {"this_property": ["Our DFT code, r²SCAN single point with density of states, 2 runs (28 atoms, 80 k-points, 576-point k-mesh for the density of states, spin-polarised): 1.8 to 1.9 min each on 16 vCPUs (AMD EPYC).", "Of these, the runs added for the analysis of the shells (methods run: r²SCAN) used 31 vCPU-minutes.", "Of these, the runs added for the analysis of the band edges (methods run: r²SCAN) used 29 vCPU-minutes.", "A calculation may also rest on runs that weren't added for it."]}}